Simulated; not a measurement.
{"formula": "Li2PdPb2", "space_group": "Fddd", "property": "electric field gradients and quadrupole couplings", "method": {"name": "r²SCAN", "program": "our DFT code", "known_error": "In our tests on 74 crystals, 83 quadrupole couplings of various elements lay typically 10% from the measured ones, and within 25% four times in five, though small ones can be far off."}, "notes": ["The gradients are for atoms at rest. Vzz is the tensor's principal value of largest size. A coupling is the size of eQVzz/h, for the isotope's tabulated quadrupole moment Q (Stone, IAEA, INDC(NDS)-0833, 2021).", "Spin–orbit coupling is left out, which can move the gradients at and beside Pb. In our tests it moved some heavy elements' by next to nothing, and Bi's in Bi₂Se₃ by over half.", "The gradient at Pd is what is left of large parts that cancel. In our repeats of gradients over 0.3 × 10²¹ V/m² that passed our other checks, our DFT code's and VASP's sizes differed by over a quarter at 3 of 36 sites of Pd and 12 of 55 of Pt.", "We haven't compared a gradient at Pb with measurement, so the known error doesn't cover it."], "caution": "Some of these results are doubtful; see the notes after them.", "structure": {"origin_choice": 2, "cell": {"a": 6.571, "b": 6.595, "c": 19.868}, "sites": [["Li", "16g", 0.125, 0.125, 0.2966], ["Pd", "8a", 0.125, 0.125, 0.125], ["Pb", "16g", 0.125, 0.125, 0.4457]], "relaxed_in": "r²SCAN", "starting_structure": "a calculated one from the Alexandria database"}, "values": {"sites": {"Li": {"Vzz_1e21_V_per_m2": 0.07, "asymmetry": 0.77, "Vzz_axis": "at 90° to its shortest bond (to Pd)", "isotope": "7Li", "quadrupole_coupling_size_MHz": 0.069, "highest_NQR_line_MHz": 0.038}, "Pd": {"Vzz_1e21_V_per_m2": -0.34, "asymmetry": 0.12, "isotope": "105Pd", "quadrupole_coupling_size_MHz": 5.47, "highest_NQR_line_MHz": 1.64}, "Pb": {"Vzz_1e21_V_per_m2": 32.4, "asymmetry": 0.84}}}, "ground_state": {"method": "r²SCAN", "program": "our DFT code", "energy_above_hull_meV_per_atom": 5, "magnetic_order": "none"}, "notes_on_the_results": {"notes": ["At Pd and Pb, a coarser mesh of k-points may change the gradient by up to a quarter, or by 0.04 × 10²¹ V/m² where it is small.", "Where the asymmetry is near 1, Vzz's sign and axis say little.", "The remaining notes are on the crystal's structure and ground state.", "The crystal's structure is within 0.1 Å of space group I4_1/amd."]}, "run_times": {"this_property": ["Our DFT code, r²SCAN single point with electric field gradients, 2 runs (10 atoms): 16 s (1,125 k-points) and 22 s (1,944 k-points) on 16 vCPUs (Intel Xeon)."]}}